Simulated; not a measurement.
{"formula": "Ni5IrCu2", "space_group": "Immm", "property": "magnetic ground state among collinear orders", "method": {"name": "r²SCAN", "program": "dft", "known_error": "On metals of V to Ni other than oxides and halides in our tests, it told rightly whether a magnet has a net moment or is an antiferromagnet in 82 of 96, made strong magnets' net moments 14% too large on average, and gave moments to 13 of 22 that have no magnetic order. Its competing phases and elements may have used any of our builds. Put on one zero, their energies agreed within 0.13 meV per atom in nine of ten, but about one magnetic run in fifty ended in another state."}, "notes": ["The moments are spins alone, and a site's is that within a sphere whose radius is about 0.4 of its atom's shortest bond.", "A label such as Ni1 counts that element's sites, in the structure's order.", "The values with spin–orbit coupling rest on a further run, with no atom moved and the spins started along c. All the others leave it out.", "Moments that are too large can reverse the polarisation's sign, as they do in iron.", "In our tests r²SCAN made most magnetic metals' net moments too large, a few by over half. A weak moment can be several times too large, and even a large one may not be real."], "caution": "Some of these results are doubtful; see the notes after them.", "structure": {"cell": {"a": 5.027, "b": 5.063, "c": 7.106}, "sites": [["Ni", "2a", 0, 0, 0], ["Ni", "8k", 0.25, 0.25, 0.25], ["Ir", "2b", 0, 0.5, 0.5], ["Cu", "2c", 0.5, 0.5, 0], ["Cu", "2d", 0.5, 0, 0.5]], "relaxed_in": "r²SCAN", "starting_structure": "a calculated one from the Alexandria database"}, "values": {"magnetic_order": "ferromagnetic", "kind_of_order_is_decided_in_this_method": true, "net_moment_μB_per_formula_unit": 3.86, "magnetisation_T": 0.5, "site_moments_μB": {"Ni1": 0.74, "Ni2": 0.68, "Ir": 0.62, "Cu1": 0.03}, "spin_polarisation_at_fermi_level_percent": -54, "with_spin_orbit": {"sizes_of_spin_moments_μB": {"Ni": 0.65, "Ir": 0.57}, "net_spin_moment_μB_per_formula_unit": 3.61}, "without_it_on_the_same_k_points": {"sizes_of_spin_moments_μB": {"Ni": 0.67, "Ir": 0.59}, "net_spin_moment_μB_per_formula_unit": 3.72}, "list_of_orders": [{"order": "parallel spins", "energy_meV_per_magnetic_atom": 0}, {"order": "spins opposed in none of the Ni2–Ni2 pairs at 2.51 Å and 1/3 at 3.56 Å (0.5 μB on only 4/5 of the Ni and no moment on Ir)", "energy_meV_per_magnetic_atom": 18.3}, {"order": "spins opposed in all of the Ni2–Ni2 pairs at 2.51 Å and 2/3 at 3.56 Å (0.4 μB on only 4/5 of the Ni and no moment on Ir)", "energy_meV_per_magnetic_atom": 23}, {"order": "no moments", "energy_meV_per_magnetic_atom": 33}]}, "ground_state": {"method": "r²SCAN", "program": "dft", "energy_above_hull_meV_per_atom": 45}, "notes_on_the_results": {"notes": ["By their coarse meshes of k-points, the list's energies can be several meV off.", "The polarisation is averaged over about 0.1 eV, and is negative since it favours the minority spin.", "This is the lowest state found from 16 collinear starts. The list's distances and energies, per Ni or Ir atom, are from rougher runs with fewer k-points, on the structure relaxed from parallel spins."]}}